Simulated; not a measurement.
{"formula": "CeTeO5", "space_group": "C2/c", "property": "band gap", "method": {"name": "HSE06, without phonons or spin–orbit coupling, but for the values that name the coupling", "program": "dft", "known_error": "In our three tests on gaps that end in an empty f level, HSE06 without spin–orbit coupling lay 0 to 1.1 eV above the measured optical gap."}, "notes": ["HSE06's band edges were sought on its k-mesh, at points where the ground state's bands lie at or near their edges, and where its own levels pointed to a narrower gap. So a place that symmetry doesn't fix is usually taken from those bands, and is only rough.", "The change that spin–orbit coupling makes to the gap is from HSE06 made self-consistent with it.", "Coordinates of k are in the reciprocal axes of the conventional cell."], "values": {"band_gap_eV": 2.99, "gap_type": "indirect", "valence_top_at": "Γ", "conduction_bottom_at": "near k = (0.5, 0, 0)", "least_direct_gap_eV": 3.1, "least_direct_gap_at": "Γ", "band_gap_with_spin_orbit_eV": 2.94, "least_direct_gap_with_spin_orbit_eV": 3.0}, "structure": {"cell": {"a": 8.861, "b": 6.521, "c": 7.614, "beta": 115.48}, "sites": [["Ce", "4e", 0, 0.4638, 0.25], ["Te", "4a", 0, 0, 0], ["O", "4e", 0, 0.0787, 0.25], ["O", "8f", 0.01, 0.29, 0.9712], ["O", "8f", 0.2351, 0.0171, 0.6205]], "relaxed_in": "r²SCAN", "starting_structure": "a calculated one from the Alexandria database"}, "ground_state": {"method": "r²SCAN", "program": "dft", "energy_above_hull_meV_per_atom": 0, "band_gap_eV": 1.62, "band_gap_with_spin_orbit_eV": 1.51, "magnetic_order": "none"}, "run_times": {"this_property": ["HSE06 single point with band energies, 2 runs (14 atoms): 25 s (18 k-points, bands at 1 k-point) and 72 s (48 k-points, bands at 4 k-points) on 16 vCPUs (Intel Xeon 6975P-C).", "HSE06+SOC single point with band energies (14 atoms, 18 k-points, bands at 1 k-point): 4.3 min on 16 vCPUs (Intel Xeon Platinum 8259CL).", "Together these used 94 vCPU-minutes."]}}